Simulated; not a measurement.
{"formula": "NiIr3", "space_group": "P4/mmm", "property": "magnetic ordering temperature, exchange couplings and magnons", "method": {"name": "r²SCAN linear response, with a classical Monte Carlo", "program": "The DFT code and UppASD 6.0.2"}, "notes": ["The spins are turned slightly, with all the electrons free to relax, and the energy is mapped on E = −Σ J e·e over pairs of unit vectors, so a positive J favours parallel spins.", "The Curie–Weiss temperature is much rougher than an ordering temperature, and can have the wrong sign where couplings compete.", "A coupling's neighbours are the number of such pairs that an atom of its first site has, on average.", "The values leave out spin–orbit coupling."], "caution": "Some of these results are doubtful; see the notes after them.", "structure": {"cell": {"a": 2.705, "c": 7.282}, "sites": [["Ni", "1a", 0, 0, 0], ["Ir", "1b", 0, 0, 0.5], ["Ir", "2h", 0.5, 0.5, 0.2383]], "relaxed_in": "r²SCAN", "starting_structure": "a calculated one from the Alexandria database"}, "values": {"curie_temperature_K": 62, "mean_field_temperature_K": 69, "curie_weiss_temperature_K": 69, "model_keeps_the_order": true, "magnon_bandwidth_meV": 156, "spin_wave_stiffness_meV_Å2": 745, "exchange_stiffness_pJ_per_m": 2.4, "mean_spins_with_what_they_induce_μB": {"Ni": 0.43}, "chief_couplings": [{"pair": "Ni–Ni", "distance_Å": 2.7, "neighbours": 4, "J_meV": 0.83}, {"pair": "Ni–Ni", "distance_Å": 3.83, "neighbours": 4, "J_meV": 1.22}, {"pair": "Ni–Ni", "distance_Å": 5.41, "neighbours": 4, "J_meV": 0.57}, {"pair": "Ni–Ni", "distance_Å": 7.65, "neighbours": 4, "J_meV": -0.28}, {"pair": "Ni–Ni", "distance_Å": 7.77, "neighbours": 8, "J_meV": 0.2}, {"pair": "Ni–Ni", "distance_Å": 9.47, "neighbours": 16, "J_meV": -0.17}, {"pair": "Ni–Ni", "distance_Å": 10.56, "neighbours": 8, "J_meV": 1.29}]}, "ground_state": {"method": "r²SCAN", "program": "dft", "energy_above_hull_meV_per_atom": 33, "magnetic_order": "ferromagnetic", "kind_of_order_is_decided_in_this_method": false}, "notes_on_the_results": {"notes": ["In this calculation it is a metal.", "All of one atom's couplings add up to: Ni +17.8 meV. The model fades them out between 12 and 24 Å, and each sum is of the faded ones, though the chief couplings are given whole.", "In the model this order is stable against every small turn, so no spiral, canting or other order lies lower.", "Moments this small change their size as they turn, which the model leaves out, so the temperatures may be wrong by a factor of two or more. Couplings that oppose this order cancel 35% of those that favour it. The Monte Carlo's figure is sensitive to errors in that share.", "The magnons are from linear spin-wave theory without anisotropy. Their stiffness is the geometric mean of three principal values that run from 600 to 1200 meV Å². The higher magnons would be broadened by the electrons' spin flips. The model holds these small moments at a fixed size, so its magnons may be far off.", "The response is on a k-mesh of 1,600 points, with a smearing of 0.1 eV.", "A metal's distant couplings converge slowly. In our test on 142 metals of up to 16 atoms, by the force theorem, a k-mesh 1.5 times as fine, with the couplings faded out by 36 Å, changed the mean-field temperature by a median 1%. It changed those stiffnesses and magnon speeds that we would give as values by a median 3%, and one in ten by over 14%, and it reversed the order's stability against small turns in 9 of the metals.", "The remaining notes are on the crystal's structure and ground state.", "Another structure of this formula, one from the Materials Project in space group I4/mmm, lies 14 meV per atom below the crystal.", "The magnetic order is undecided, since the lowest states are too close to rank with confidence. DFT often gives a metal weak moments that the real one lacks, so this one's may not be real."]}, "run_times": {"this_property": ["r²SCAN single point (4 atoms, 256 k-points, spin-polarised, light settings): 7 s on 4 vCPUs (AMD EPYC).", "r²SCAN single point with exchange couplings (4 atoms, 1,600 k-points, spin-polarised): 5.3 min on 4 vCPUs (Intel Xeon).", "UppASD, classical Heisenberg Monte Carlo temperature scan with the model's ground state and spin waves (1 spin and 535 couplings per cell, supercells of some thousands of spins): 7.3 min on 2 vCPUs (AMD EPYC).", "Together these used 36 vCPU-minutes."]}}